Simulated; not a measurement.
{"formula": "Cs2AgInCl6", "space_group": "Fm-3m", "property": "relaxed structure and ground state", "method": {"name": "rev-vdW-DF2", "program": "VASP 6.6.1", "in_general": "The crystal is relaxed with density functional theory in VASP, a plane-wave PAW code, using rev-vdW-DF2, a nonlocal van der Waals functional, with spin. DFT starts from a learned potential's guess (PET-MAD or PET-OMat) where that lies near the starting structure, and from the starting structure too where the guess goes far. A few collinear magnetic orders are tried wherever a moment survives, and the relaxation keeps the starting symmetry unless such an order lowers it. All this is at 0 K, for perfectly ordered crystals, without zero-point energy, spin–orbit coupling or a Hubbard U. VASP gives the energies, forces and stresses, and our own optimiser moves the atoms and the cell, with the stress corrected for the finite cutoff."}, "structure": {"cell": {"a": 10.478}, "sites": [["Cs", "8c", 0.25, 0.25, 0.25], ["Ag", "4a", 0, 0, 0], ["In", "4b", 0.5, 0.5, 0.5], ["Cl", "24e", 0.2569, 0, 0]], "relaxed_in": "rev-vdW-DF2", "starting_structure": "a measured one from the Crystallography Open Database", "before_relaxation": {"space_group": "Fm-3m", "cell": {"a": 10.469}, "sites": [["Cs", "8c", 0.25, 0.25, 0.25], ["Ag", "4a", 0, 0, 0], ["In", "4b", 0.5, 0.5, 0.5], ["Cl", "24e", 0.2602, 0, 0]]}}, "values": {"volume_Å3_per_atom": 28.76, "density_g_per_cm3": 4.05, "formation_energy_eV_per_atom": -1.564, "band_gap_eV": 0.87, "least_direct_gap_eV": 0.87, "magnetic_order": "none"}, "measured": ["Measured at 213 K: a = 10.469 Å (Tran et al., Materials Horizons, 2017; COD 1546186). The relaxed volume is 0.3% larger. In the measured cell, the relaxed fractional coordinates put every atom within 0.04 Å of its measured place."], "notes_on_the_results": {"notes": ["Relaxed Cs₂AgInCl₆: space group Fm-3m, 10 atoms in the primitive cell, 28.76 Å³ per atom, 4.05 g/cm³", "Neighbours: Cs has 12 Cl at 3.71 Å [CsCl₁₂ cuboctahedron]. Ag has 6 Cl at 2.69 Å [AgCl₆ octahedron]. In has 6 Cl at 2.55 Å [InCl₆ octahedron]. Cl has 1 In at 2.55 Å, 1 Ag at 2.69 Å (In–Cl–Ag 180°) and 4 Cs at 3.71 Å.", "Formation energy: −1.564 eV per atom, from bcc Cs (space group Im-3m), fcc Ag (space group Fm-3m), tetragonal In (space group I4/mmm) and Cl₂ molecules.", "Magnetism: no moments survive from a start with parallel spins.", "Band gap (rev-vdW-DF2): 0.87 eV, direct, at Γ."]}, "run_times": {"this_calculation": ["VASP, rev-vdW-DF2 single point, 2 runs (10 atoms): 33 s (16 k-points, spin-polarised, light settings) and 51 s (4×4×4 k-mesh) on 16 vCPUs.", "The learned potential PET-OMat, finite-difference Hessian to precondition DFT's relaxation (10 atoms): 11 s on 4 vCPUs (Intel Xeon).", "VASP, rev-vdW-DF2 relaxation (10 atoms, 3×3×3 k-mesh, 3 steps): 1.8 min on 16 vCPUs (AMD EPYC).", "VASP, rev-vdW-DF2 single point with band energies (10 atoms, 4×4×4 k-mesh, bands at 34 k-points): 1.8 min on 16 vCPUs (AMD EPYC).", "Together these used 80 vCPU-minutes."]}}